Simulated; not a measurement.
{"formula": "Ca(OH)2", "space_group": "P2_1/c", "property": "spin–orbit splittings at the band edges", "method": {"name": "r²SCAN with spin–orbit coupling", "program": "dft", "known_error": "In our tests on 11 semiconductors with no atom heavier than tellurium, r²SCAN's split-off energies were typically 5% under the measured ones (in Carrier and Wei, arXiv:cond-mat/0403409), while its gaps are usually too narrow, and its spin splittings have had only one test against measurement (Sakano et al., arXiv:1205.3005)."}, "notes": ["The bands, and so the gap, were made self-consistent with spin–orbit coupling, with no atom moved.", "The crystal has an inversion, which with time reversal keeps every level twofold, so no band's spins are split.", "The remaining notes are on the crystal's structure and ground state.", "A real form can lie above another if it is made at high pressure or temperature. DFT can also misrank two forms, as r²SCAN puts rutile above anatase, and hcp Co above bcc.", "The gap in r²SCAN is typically 20 to 30% too narrow, by our tests."], "values": {"r²SCAN_gap_without_the_coupling_eV": 5.17, "r²SCAN_gap_with_the_coupling_eV": 5.17, "valence_top_at": "Γ", "conduction_bottom_at": "Γ", "valence_spin_splitting_meV": 0, "valence_spin_splitting_coefficient_α_eV_Å": 0, "conduction_spin_splitting_meV": 0, "conduction_spin_splitting_coefficient_α_eV_Å": 0}, "structure": {"cell": {"a": 5.416, "b": 6.056, "c": 5.969, "beta": 104.41}, "sites": [["Ca", "4e", 0.1873, 0.0701, 0.3122], ["O", "4e", 0.0928, 0.739, 0.5051], ["O", "4e", 0.4267, 0.1224, 0.7213], ["H", "4e", 0.2747, 0.723, 0.5767], ["H", "4e", 0.3677, 0.5002, 0.2976]], "relaxed_in": "r²SCAN", "starting_structure": "a calculated one from the Materials Project"}, "ground_state": {"method": "r²SCAN", "program": "dft", "energy_above_hull_meV_per_atom": 20, "magnetic_order": "none"}, "notes_on_the_results": {"notes": ["Without the coupling, neither edge is a threefold level that lies clear of the other bands, so no split-off energy is given.", "The remaining notes are on the crystal's structure and ground state.", "The crystal lies 20 meV per atom above another structure of this formula, a measured one (COD 1001769) in space group P-3m1."]}, "run_times": {"this_property": ["r²SCAN+SOC single point with band energies (20 atoms, 48 k-points, with a search for the band edges over many further k-points): 13 s on 16 vCPUs (AMD EPYC)."]}}